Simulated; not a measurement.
{"formula": "AlSbO4", "space_group": "Cmmm", "property": "electric field gradients and quadrupole couplings", "method": {"name": "r²SCAN", "program": "dft", "known_error": "In our tests on 74 crystals, 83 quadrupole couplings of various elements lay typically 10% from the measured ones, and within 25% four times in five, though small ones can be far off."}, "notes": ["The gradients are for atoms at rest. Vzz is the tensor's principal value of largest size. A coupling is the size of eQVzz/h, for the isotope's tabulated quadrupole moment Q (Stone, IAEA, INDC(NDS)-0833, 2021). A site's number counts its element's sites in the structure's order.", "Spin–orbit coupling is left out, which can move the gradients at and beside Sb. In our tests it moved some heavy elements' by next to nothing, and Bi's in Bi₂Se₃ by over half.", "The remaining notes are on the crystal's structure and ground state.", "The gap in r²SCAN is typically 20 to 30% too narrow, by our tests."], "caution": "Some of these results are doubtful; see the notes after them.", "structure": {"cell": {"a": 6.287, "b": 6.453, "c": 3.016}, "sites": [["Al", "2a", 0, 0, 0], ["Sb", "2c", 0.5, 0, 0.5], ["O", "4h", 0.1895, 0, 0.5], ["O", "4i", 0, 0.2984, 0]], "relaxed_in": "r²SCAN", "starting_structure": "a calculated one from the Materials Project"}, "values": {"sites": {"Al": {"Vzz_1e21_V_per_m2": -1.18, "asymmetry": 0.24, "isotope": "27Al", "quadrupole_coupling_size_MHz": 4.18, "highest_NQR_line_MHz": 1.24}, "Sb": {"Vzz_1e21_V_per_m2": -10.5, "asymmetry": 0.74, "Vzz_axis": "along a (towards a neighbouring O)", "isotope": "121Sb", "quadrupole_coupling_size_MHz": 138, "highest_NQR_line_MHz": 38.1}, "O1": {"Vzz_1e21_V_per_m2": -9.24, "asymmetry": 0.95, "isotope": "17O", "quadrupole_coupling_size_MHz": 5.72, "highest_NQR_line_MHz": 1.53}, "O2": {"Vzz_1e21_V_per_m2": -11.6, "asymmetry": 0.29, "isotope": "17O", "quadrupole_coupling_size_MHz": 7.16, "highest_NQR_line_MHz": 2.11}}}, "ground_state": {"method": "r²SCAN", "program": "dft", "energy_above_hull_meV_per_atom": 8, "magnetic_order": "none"}, "notes_on_the_results": {"notes": ["By Löwdin's projections, Sb's p orbital along the axis of Vzz holds 0.60 electrons, and the two across it 0.57 each on average. These counts move charge from anions to cations, so they compare only between sites with like neighbours, and to about 0.03 electron. In our tests an imbalance of under 0.2 electron followed the gradient poorly.", "Where the asymmetry is near 1, Vzz's sign and axis say little.", "The remaining notes are on the crystal's structure and ground state.", "The crystal lies 8 meV per atom above another structure of this formula, one from OQMD in space group I4_1md."]}, "run_times": {"this_property": ["r²SCAN single point with electric field gradients (6 atoms, 576 k-points): 6 s on 4 vCPUs (AMD EPYC).", "r²SCAN single point (6 atoms, 576 k-points): 8 s on 4 vCPUs (AMD EPYC).", "Together these used 56 vCPU-seconds."]}}